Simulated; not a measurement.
{"formula": "CaYbInSe4", "space_group": "Pnma", "property": "orbital make-up of the electronic states", "method": {"name": "r²SCAN+rVV10, with Löwdin's projections of the states", "program": "our DFT code", "known_error": "In our tests on 61 crystals, our DFT code and VASP agreed within 0.05 eV on a centre and 1 point on a share nine times in ten, but another choice of orbitals often changes a share by 10 to 60% of itself, and typically moves a centre by 0.1 eV, or by 0.3 for an early metal's d and 0.7 for a metal's p."}, "notes": ["Our DFT code projects the states on free atoms' orbitals, made orthogonal by Löwdin's method, and our own script averages over energy, so counts and shares are approximate.", "A shell's centre is the mean energy of the middle 80% of its filled states, over all its element's atoms, and its marks are the means around their 10% and 90% points. Its count includes its share of the bonds, so a formally empty shell has one too.", "Energies are from the valence-band top, and states are counted down to −12 eV, or −17 for Yb 5d, In 5s, In 5p and Se 4p. A shell may have gaps between its marks, so its centre is a mean and needn't be a level. Weight in a distant band can pull a mark far out, and the centre too.", "The shares of the highest filled and the lowest empty state are means over any states that are degenerate with them. Those within 0.3 eV can differ, since a flatter band nearby can outweigh that state.", "The rest of the states lies in shells that aren't named, such as most elements' outer s, or in no orbital, as between the atoms. Most metals' empty p shells aren't projected on, so their neighbours' counts and shares take in part of that weight.", "The empty d shell of Ca is projected on for the shares, and not for the counts.", "The d shells of Ca and Yb are wide enough to take in part of the neighbours' states, so their weight in the filled states can be too high.", "These states are calculated without spin–orbit coupling, which would split In 5p, Se 4p and Yb 4f, and could mix or swap the make-up of the band edges.", "The remaining notes are on the crystal's structure and ground state.", "r²SCAN binds trivalent Yb too weakly, by about 0.6 eV for each Yb atom beyond its usual error, and divalent YbCl₂ by 0.4, in our tests against measurement. It also puts Yb's filled 4f levels too high, which narrows the gap of a compound of divalent Yb or closes it.", "The ground state's band edges weren't searched for again with spin–orbit coupling, so its gap with that may be too wide. The ground state's two gaps alone don't show whether spin–orbit coupling has inverted the bands.", "Beside the open 4f shell of trivalent Ce, Eu or Yb, the gap in r²SCAN+rVV10 usually opens at the 4f levels, and was 4 to 8 times too narrow in our tests on five oxides.", "r²SCAN+rVV10 can choose the wrong magnetic order, or give one to a crystal that really has none."], "structure": {"cell": {"a": 14.218, "b": 8.276, "c": 6.855}, "sites": [["Ca", "4c", 0.2325, 0.25, 0.4937], ["Yb", "4a", 0, 0, 0], ["In", "4c", 0.4091, 0.25, 0.9091], ["Se", "4c", 0.0742, 0.25, 0.7621], ["Se", "4c", 0.413, 0.25, 0.2805], ["Se", "8d", 0.1656, 0.5056, 0.232]], "relaxed_in": "r²SCAN+rVV10", "starting_structure": "a calculated one from the Materials Project"}, "values": {"filled_shells": {"Yb 5d": {"electrons_per_atom": 1.9, "centre_eV": null, "lower_mark_eV": null, "upper_mark_eV": -1.0}, "Yb 4f": {"electrons_per_atom": 13.3, "centre_eV": -1.44, "lower_mark_eV": -2.1, "upper_mark_eV": -0.7}, "In 5s": {"electrons_per_atom": 1.0, "centre_eV": -5.64, "lower_mark_eV": -12.2, "upper_mark_eV": -3.8}, "In 5p": {"electrons_per_atom": 1.6, "centre_eV": null, "lower_mark_eV": null, "upper_mark_eV": -1.3}, "Se 4p": {"electrons_per_atom": 4.8, "centre_eV": -1.53, "lower_mark_eV": -3.3, "upper_mark_eV": -0.4}}, "shares_within_0.3_eV_of_the_valence_band_top_percent": {"Se 4p": 73, "Yb 4f": 21, "Ca 3d": 2, "Yb 5d": 1, "In 5p": 1, "the rest": 2}, "shares_within_0.3_eV_of_the_conduction_band_bottom_percent": {"Yb 4f": 66, "Se 4p": 31, "Ca 3d": 1, "Yb 5d": 1, "the rest": 1}, "shares_of_the_highest_filled_state_percent": {"Yb 4f": 49, "Se 4p": 49, "Ca 3d": 1, "the rest": 1}, "shares_of_the_lowest_empty_state_percent": {"Yb 4f": 82, "Se 4p": 15, "Ca 3d": 1, "Yb 5d": 1, "the rest": 1}}, "ground_state": {"method": "r²SCAN+rVV10", "program": "our DFT code", "energy_above_hull_meV_per_atom": 43, "magnetic_order": "antiferromagnetic"}, "notes_on_the_results": {"notes": ["Part of Yb 5d lies far down, among the s bands, which pull its lower mark down to −11.8 eV, and can pull its centre too, which comes out at −4.17 eV, so neither is given as a value.", "Part of In 5p lies far down, among the s bands, which pull its lower mark down to −11.7 eV, and can pull its centre too, which comes out at −4.64 eV, so neither is given as a value."]}, "run_times": {"this_property": ["Our DFT code, r²SCAN+rVV10 single point with density of states, 2 runs (56 atoms, 3×3×3 k-mesh, 144-point k-mesh for the density of states, spin-polarised): 40 to 43 min each on 16 vCPUs (AMD EPYC).", "Of these, the runs added for the analysis of the shells (methods run: r²SCAN+rVV10) used 11 vCPU-hours.", "Of these, the runs added for the analysis of the band edges (methods run: r²SCAN+rVV10) used 11 vCPU-hours.", "A calculation may also rest on runs that weren't added for it."]}}